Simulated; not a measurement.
{"formula": "C5H6ClN3O3", "space_group": "P2_1/c", "property": "spin–orbit splittings at the band edges", "method": {"name": "r²SCAN with spin–orbit coupling", "program": "dft", "known_error": "In our tests on 11 semiconductors with no atom heavier than tellurium, r²SCAN's split-off energies were typically 5% under the measured ones (in Carrier and Wei, arXiv:cond-mat/0403409), while its gaps are usually too narrow, and its spin splittings have had only one test against measurement (Sakano et al., arXiv:1205.3005)."}, "notes": ["The bands, and so the gap, were made self-consistent with spin–orbit coupling, with no atom moved.", "The crystal has an inversion, which with time reversal keeps every level twofold, so no band's spins are split.", "Coordinates of k are in the reciprocal axes of the conventional cell.", "The remaining notes are on the crystal's structure and ground state.", "In a crystal of molecules, the gap in r²SCAN+rVV10 was typically 35 to 45% narrower than by G₀W₀ in our tests."], "structure": {"cell": {"a": 4.598, "b": 12.913, "c": 12.419, "beta": 103.71}, "sites": [["C", "4e", 0.0398, 0.1294, 0.3313], ["C", "4e", 0.0928, 0.7304, 0.5186], ["C", "4e", 0.1159, 0.5978, 0.0933], ["C", "4e", 0.1329, 0.2336, 0.3313], ["C", "4e", 0.1789, 0.6684, 0.0158], ["H", "4e", 0.1005, 0.0761, 0.2728], ["H", "4e", 0.1231, 0.1236, 0.9053], ["H", "4e", 0.1386, 0.6705, 0.4639], ["H", "4e", 0.1889, 0.5181, 0.0925], ["H", "4e", 0.3593, 0.219, 0.2112], ["H", "4e", 0.3727, 0.1563, 0.7719], ["O", "4e", 0.2278, 0.5044, 0.4073], ["O", "4e", 0.4631, 0.1231, 0.1165], ["O", "4e", 0.4642, 0.5255, 0.6982], ["N", "4e", 0.0563, 0.2007, 0.9052], ["N", "4e", 0.2918, 0.2302, 0.763], ["N", "4e", 0.4354, 0.5337, 0.3643], ["Cl", "4e", 0.3534, 0.6267, 0.9148]], "relaxed_in": "r²SCAN+rVV10", "starting_structure": "a measured one from the Crystallography Open Database"}, "values": {"r²SCAN_gap_without_the_coupling_eV": 2.88, "r²SCAN_gap_with_the_coupling_eV": 2.88, "valence_top_at": "near k = (0.37, 0, −0.71)", "conduction_bottom_at": "Γ", "valence_spin_splitting_meV": 0, "valence_spin_splitting_coefficient_α_eV_Å": 0, "conduction_spin_splitting_meV": 0, "conduction_spin_splitting_coefficient_α_eV_Å": 0}, "ground_state": {"method": "r²SCAN+rVV10", "program": "dft", "energy_above_hull_meV_per_atom": 417, "magnetic_order": "none"}, "notes_on_the_results": {"notes": ["Without the coupling, neither edge is a threefold level that lies clear of the other bands, so no split-off energy is given.", "The remaining notes are on the crystal's structure and ground state.", "Its volume ends 8% smaller than in the measured structure from which it began. The calculation leaves out thermal and zero-point expansion."]}, "run_times": {"this_property": ["r²SCAN single point, 2 runs (72 atoms): 5 s (20 k-points) and 37 s (56 k-points) on 16 vCPUs.", "r²SCAN single point with band energies, 2 runs (72 atoms, 20 k-points): 21 s (bands at 15 k-points) and 44 s (bands at 69 k-points) on 16 vCPUs (Intel Xeon).", "r²SCAN+SOC single point with band energies (72 atoms, 20 k-points, with a search for the band edges over many further k-points): 1.7 min on 16 vCPUs (Intel Xeon).", "Together these used 56 vCPU-minutes."]}}